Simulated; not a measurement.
{"formula": "NaFeAs2O7", "space_group": "C2", "property": "band gap", "method": {"name": "HSE06, without phonons or spin–orbit coupling", "program": "dft", "known_error": "In our tests on 44 magnetic insulators of 3d metals, HSE06 missed the measured gap, mostly an edge of absorption, by 0.7 eV on average, and was usually too wide."}, "notes": ["Whether the gap is direct is judged in the zone of the magnetic cell, which is twice as large as the crystal's primitive cell and folds its bands.", "Excitations within a partly filled d shell can absorb light far below this gap.", "The remaining notes are on the crystal's structure and ground state.", "r²SCAN+U can choose the wrong magnetic order, or give one to a crystal that really has none."], "structure": {"cell": {"a": 6.849, "b": 8.516, "c": 4.728, "beta": 101.45}, "sites": [["Na", "2a", 0, 0, 0], ["Fe", "2a", 0, 0.3867, 0], ["As", "4c", 0.2171, 0.7189, 0.4136], ["O", "2b", 0, 0.8003, 0.5], ["O", "4c", 0.1198, 0.207, 0.2747], ["O", "4c", 0.1686, 0.5459, 0.25], ["O", "4c", 0.2319, 0.3602, 0.8074]], "relaxed_in": "r²SCAN+U (U = 2.5 eV on Fe)", "starting_structure": "a calculated one from the Open Quantum Materials Database"}, "values": {"band_gap_eV": 4.2, "gap_type": "indirect, but nearly direct", "least_direct_gap_eV": 4.23, "sizes_of_the_largest_moments_within_atomic_spheres_μB": {"Fe": 4.09}}, "ground_state": {"method": "r²SCAN+U", "program": "dft", "energy_above_hull_meV_per_atom": 0, "band_gap_eV": 3.05, "magnetic_order": "antiferromagnetic"}, "run_times": {"this_property": ["HSE06 single point with band energies (22 atoms, 30 k-points, bands at 6 k-points, spin-polarised): 90 s on 16 vCPUs (Intel Xeon)."]}}